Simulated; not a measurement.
{"formula": "PbSe", "space_group": "Fm-3m", "property": "the band gap as a Kohn–Sham gap plus an explicit derivative discontinuity", "method": {"name": "the GLLB-SC potential, starting from the crystal as relaxed in r²SCAN+rVV10", "program": "GPAW 26.7.0", "run_in": "GLLB-SC", "in_general": "Kuisma and colleagues' potential (2010) models exact exchange, and jumps when an electron is added. It runs self-consistently on the ground state's structure, in any antiferromagnetic order, without spin–orbit coupling. Against measured gaps (Tran and Blaha's list, 2017), at measured cells, ours err by 0.35 eV without bias for 29 common s–p semiconductors. They average 0.8 eV too high for 19 wide-gap insulators, and 0.9 too low for four copper(I) compounds. GPAW gives the levels and the discontinuity, and our own scripts find the band edges. Any check in JDFTx uses pseudopotentials from an atomic solver of our own, since it can't read GPAW's files."}, "values": {"band_gap_in_GLLB-SC_in_eV": 0.98, "excess_of_the_least_direct_gap_over_the_band_gap_in_GLLB-SC_in_eV": 0}, "structure": {"cell": {"a": 6.14}, "sites": [["Pb", "4a", 0, 0, 0], ["Se", "4b", 0.5, 0.5, 0.5]], "relaxed_in": "r²SCAN+rVV10", "starting_structure": "a measured one from the Crystallography Open Database"}, "notes_on_the_results": {"notes": ["Band gap in GLLB-SC, by GPAW, on the structure that r²SCAN+rVV10 gave: 0.98 eV, direct, at L.", "The Kohn–Sham levels lie 0.68 eV apart, and the derivative discontinuity raises the empty ones by 0.30 eV.", "We made the PAW file for Pb afresh with GPAW's generator, in GLLB-SC, on a finer radial grid than the supplied one's and with a weaker filter on the projectors. In GLLB-SC it's untested against an all-electron program.", "Spin–orbit coupling, which is left out, can change a gap with Pb by several tenths of an eV, and usually narrows it.", "Band gap in r²SCAN+rVV10 itself, by our DFT code in the ground state: 0.57 eV, direct, at L."]}, "run_times": {"this_calculation": ["GPAW, GLLB-SC ground state and band-edge search, with the making of its PAW files (2 atoms, 7×7×7 k-mesh): 48 s on 4 vCPUs (Intel Xeon)."]}}